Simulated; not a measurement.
{"series": "Guests put into the same voids of amorphous TaN, in which only the guest changes", "guest": "Zr", "host": "amorphous TaN", "what": "One extra Zr atom, put in turn into each cell's roomiest void and the roomiest that lies 4.5 Å or more from that, and the lowest way that was found out of the place in which it comes to rest. That can be the site of a host atom, which it has pushed away. These are single hops, often uphill or with neighbours moving too, and not a path across the film.", "method": "Plane-wave PAW DFT in our DFT code, in neutral cells at the host's own lattice, with a Gaussian smearing of 0.1 eV and no vibrational terms. r²SCAN relaxed the atoms to about 0.025 eV/Å, and ran climbing-image elastic bands to 0.06, at the one k-point (¼, ¼, ¼) and without the program's default test that a top has only one unstable direction. Its energies are single points with a search for lower electronic states, on a shifted 2×2×2 mesh, with a smooth cutoff centred on 510 eV, and are extrapolated to no smearing. PBEsol and RPBE have the same structures, scaled to the host's volume in that functional, with no relaxation or search of their own, so a very low barrier can come out negative. They start from r²SCAN's state, or for a foreign guest from V to Ni afresh, with a moment on it.", "search": "The learned potential PET-MAD-S 1.6 let the guest fall, up to six times, to any lower state that it found within 2 Å or behind a barrier under 0.3 eV. It then pulled it in up to 16 directions until it rested in a well 2 Å or more away, and relaxed up to six of those paths. r²SCAN ran up to four of the lowest. From r²SCAN's start, another learned potential then made bands to up to 32 points around the guest, and r²SCAN ran up to three of the lowest. Where r²SCAN met a lower start, both searches proposed again from there, for up to six rounds in all. r²SCAN's lowest band from the last start that moves the guest 1.8 Å or more is given, with any that ends in a well preferred. In 1 of the voids a like guest's result pointed to a much lower path or site, so its path, or its whole structure with this guest in its place, was tried too, with more rounds from any lower start. ", "definitions": "The solution energy is the cell's with the guest, less the host's and that of an atom of the guest's element. Where the host relaxed to a lower state once the guest was taken out, that state is the reference (host_settled_by_eV). The barrier is the path's top over its start, and the top over the element is the sum of those two. Any settling of the glass along the path counts in its top and end. Where the guest's resting place includes the chief moves of a still lower state, which the same cell reached once a guest was taken out in another run, that one is the reference (host_settled_in_another_run_by_eV). An element's reference is its crystal, relaxed in each functional: hexagonal close-packed Zr. A rate is (kT/h) exp(−barrier/kT), with that prefactor assumed, for a guest that is already at the start. It ignores the hop back, and so is no rate of diffusion. Neighbours lie within 0.45 Å of the sum of the two covalent radii. Charges and volumes are Bader's, and are null where the program warned of unstable basins at or beside the guest, and for Be, whose charges proved erratic. Moments are Hirshfeld's, and in a host that is otherwise no magnet a small one on the cell alone may be an artefact. atoms_near lists those within 3.6 Å of the guest, by their x, y and z from it in Å. band is at the one k-point, and gives each image's distance of the guest from its start in Å, and its energy in eV. Of the other bands, an unfinished one was usually stopped as too high, so its top is no saddle, and one to no well ends under 0.05 eV below its top. band's_warnings are the program's own codes. estimated_change_at_a_relaxed_volume_eV comes from the pressures and the bulk modulus, and isn't included in any value.", "lab_check": "This missed its check. It rests on three loose measurements of Cu's activation energy, with a mark of 25% on average. The last probably includes the energy of solution, and our mean top over the element is 58% under it. We found no value that we could use for amorphous Ta–N, Ta–Si–N, Ti–Si–N, W–N or a carbide. In 32 scored cases in metallic glasses the same barrier was on average 53% off, and too low in all. So these single hops' barriers and rates shouldn't be taken for those of long-range diffusion. No solution energy was checked.", "known_errors": "Sites differ, so in nitrides and carbides a case's mean solution energy has a standard error of about 0.24 eV (34% of its typical size), and its mean barrier one of 0.23 eV (18%). In other hosts those are 0.16 eV (26%) and 0.18 eV (16%). A missed path leaves a barrier too high, and a missed site leaves a solution energy too high and usually its barrier too low. A settling of the glass that no run exposed counts as binding, and leaves a solution energy too low. The later rounds of the search lowered the first round's top by over 0.1 eV in 161 of 791 voids. In 5% of hops the motion across the top is chiefly the host's, so the barrier of the guest's own step may differ. In 15 cases, a search twice as hard from another seed moved 90 solution energies by a mean of 0.24 eV (31% of their mean size): 22 down and 14 up by over 0.1 eV, and at worst by 2.0. It moved 88 barriers by a mean of 0.29 eV (22% of their mean size): 22 down and 24 up by over 0.1 eV, and at worst by 2.5. It moved those 15 cases' mean barriers by a mean of 0.16 eV (12% of their mean size). Going from the one k-point to the mesh moved 1309 barriers of voids and vacancies by a mean of 0.05 eV (5% of their mean size), and a 3×3×3 mesh then moved 16 voids' barriers by a mean of 0.02 eV (1% of their mean size). VASP's r²SCAN, on the same structures, differed from 23 barriers by a mean of 0.005 eV (0.5% of their mean size). The test of a top's order left 13 voids' barriers unchanged, 12 of them in metallic glasses. Three more, in trial cells of nitrides, gave no comparison, as the repeat found a lower start. No larger cell was tried.", "the_host": {"cells": "3 periodic cells with no surface, chosen from four or five for a low energy and no strong Bragg peak, though so small a cell can be partly ordered or demixed. Learned potentials quenched them from the melt (NEP89, under 1 GPa, at about 600 K/ps; PET-MAD-S 1.6 at about 300 K/ps), with springs to keep hot anions from pairing. The learned PET-MAD-S 1.6 annealed each briefly and kept whichever of 430 or more local disturbances, swaps of unlike atoms among them, lowered it, and r²SCAN relaxed it to about zero stress. Such a glass can still settle further, and a deposited film can be more porous, less pure or crystalline.", "atoms_in_a_cell": {"N": 56, "Ta": 56}, "in_r²SCAN_without_spin": {"density_g_cm3": 13.41, "one_cell's_rough_bulk_modulus_GPa": 250, "states_at_the_Fermi_level_per_eV_and_atom": 0.26, "mean_Bader_charges_e": {"N": -1.7, "Ta": 1.7}}}, "over_the_voids": {"solution_energy_eV": {"count": 6, "mean": {"r²SCAN": -1.06, "PBEsol": -1.54, "RPBE": -0.75}, "r²SCAN's_range": [-1.9, -0.03], "r²SCAN's_standard_error": 0.28, "methods'_agreement_beyond_0.05_eV": {"on_each_member's_sign": {"agree": 5, "disagree": 1}, "on_each_pair's_order": {"agree": 14, "disagree": 1}}}, "barrier_eV": {"count": 6, "mean": {"r²SCAN": 2.1, "PBEsol": 2.09, "RPBE": 1.83}, "r²SCAN's_range": [0.6, 3.14], "r²SCAN's_standard_error": 0.36, "methods'_agreement_beyond_0.05_eV": {"on_each_member's_sign": {"agree": 6, "disagree": 0}, "on_each_pair's_order": {"agree": 14, "disagree": 1}}}, "top_over_the_element_eV": {"count": 6, "mean": {"PBEsol": 0.54, "RPBE": 1.08}, "r²SCAN's_range": [-1.3, 3.11], "r²SCAN's_standard_error": 0.58, "methods'_agreement_beyond_0.05_eV": {"on_each_member's_sign": {"agree": 6, "disagree": 0}, "on_each_pair's_order": {"agree": 15, "disagree": 0}}}}, "voids": [{"cell": 1, "solution_energy_eV": {"PBEsol": -1.83, "RPBE": -1.12}, "barrier_eV": {"r²SCAN": 2.21, "PBEsol": 1.88, "RPBE": 1.88}, "top_over_the_element_eV": {"PBEsol": 0.06, "RPBE": 0.75}, "end_over_start_eV": {"r²SCAN": 1.65, "PBEsol": 1.71, "RPBE": 1.26}, "log10_of_the_hop's_rate_per_s": {"100 °C": {"r²SCAN": -16.9, "PBEsol": -12.6, "RPBE": -12.5, "spread": 4.4}, "400 °C": {"r²SCAN": -3.4, "PBEsol": -1.0, "RPBE": -0.9, "spread": 2.5}}, "in_r²SCAN": {"start's_distance_from_the_void_Å": 0.6, "at_the_start": {"neighbours": {"N": {"count": 6, "shortest_Å": 2.24, "mean_Å": 2.4}, "Ta": {"count": 11, "shortest_Å": 3.02, "mean_Å": 3.18}}, "charge_e": 1.75, "volume_Å³": 12.8, "moment_μB": 0.0}, "host_atoms_displaced_over_1_Å_at_the_start": {"N": 1, "Ta": 1}, "rise_in_the_cell's_pressure_on_insertion_GPa": 0.24, "estimated_change_at_a_relaxed_volume_eV": {"solution_energy": 0.0, "barrier": -0.01}, "at_the_top": {"neighbours": {"N": {"count": 5, "shortest_Å": 2.07, "mean_Å": 2.22}, "Ta": {"count": 9, "shortest_Å": 2.92, "mean_Å": 3.29}}, "charge_e": 2.03, "volume_Å³": 12.4, "moment_μB": 0.0}, "moving_most_across_the_top": "the guest", "at_the_end": {"neighbours": {"N": {"count": 5, "shortest_Å": 2.07, "mean_Å": 2.17}, "Ta": {"count": 10, "shortest_Å": 3.01, "mean_Å": 3.3}}, "charge_e": 2.1, "volume_Å³": 11.4, "moment_μB": 0.0}, "jump_Å": 3.0, "neighbours_left_behind": 10, "other_atoms_that_moved_over_1_Å": ["Ta 2.4", "N 1.5"], "band": [[0.0, 0.0], [0.1, 0.45], [0.1, 0.27], [0.1, 0.48], [0.3, 1.0], [0.7, 0.8], [0.8, 1.0], [1.1, 1.65], [2.1, 2.36], [2.7, 1.93], [3.0, 1.83]], "other_bands'_tops_eV": ["2.67", "2.67 (unfinished)", "3.13 (unfinished)", "4.73 (unfinished)"], "moved_with_spin": false, "rise_in_the_cell's_pressure_from_start_to_top_GPa": 0.55}}, {"cell": 1, "barrier_eV": {"PBEsol": 2.14, "RPBE": 1.94}, "end_over_start_eV": {"PBEsol": 1.08, "RPBE": 1.0}, "log10_of_the_hop's_rate_per_s": {"100 °C": {"r²SCAN": -14.5, "PBEsol": -16.1, "RPBE": -13.3, "spread": 2.8}, "400 °C": {"r²SCAN": -2.0, "PBEsol": -2.9, "RPBE": -1.4, "spread": 1.5}}, "in_r²SCAN": {"start's_distance_from_the_void_Å": 0.8, "at_the_start": {"neighbours": {"N": {"count": 4, "shortest_Å": 2.22, "mean_Å": 2.38}, "Ta": {"count": 12, "shortest_Å": 2.96, "mean_Å": 3.22}}, "charge_e": 1.44, "volume_Å³": 13.7, "moment_μB": 0.0}, "host_atoms_displaced_over_1_Å_at_the_start": {"N": 1}, "rise_in_the_cell's_pressure_on_insertion_GPa": 1.11, "estimated_change_at_a_relaxed_volume_eV": {"solution_energy": -0.02, "barrier": -0.01}, "at_the_top": {"neighbours": {"N": {"count": 4, "shortest_Å": 2.21, "mean_Å": 2.26}, "Ta": {"count": 11, "shortest_Å": 2.92, "mean_Å": 3.31}}, "charge_e": 1.73, "volume_Å³": 14.3, "moment_μB": 0.0, "atoms_near": "N -1.81 -0.92 -0.88; N 0.92 -1.35 -1.57; N -0.85 -0.25 2.10; N 1.78 -0.50 1.33; Ta 0.83 0.64 2.73; N 0.76 -2.75 0.70; Ta 1.90 0.92 -2.10; Ta -0.80 -2.77 -0.71; Ta 2.57 -1.67 -0.26; N 1.38 2.27 1.71; Ta -2.84 0.94 -1.12; Ta -0.29 -0.79 -3.10; Ta 2.98 1.08 0.66; Ta -2.44 0.96 2.27"}, "moving_most_across_the_top": "the guest", "at_the_end": {"neighbours": {"N": {"count": 6, "shortest_Å": 2.12, "mean_Å": 2.28}, "Ta": {"count": 11, "shortest_Å": 2.96, "mean_Å": 3.39}}, "charge_e": 2.07, "volume_Å³": 12.7, "moment_μB": 0.0}, "jump_Å": 3.03, "neighbours_left_behind": 9, "other_atoms_that_moved_over_1_Å": ["Ta 3.1", "N 1.2"], "band": [[0.0, 0.0], [0.1, 0.46], [0.2, 0.87], [0.4, 1.62], [0.4, 1.58], [0.4, 1.36], [1.2, 1.88], [1.9, 2.05], [2.3, 1.32], [2.6, 1.07], [3.0, 0.94]], "other_bands'_tops_eV": ["3.61 (unfinished)", "7.81 (unfinished)"], "moved_with_spin": false, "rise_in_the_cell's_pressure_from_start_to_top_GPa": 0.23}}, {"cell": 2, "solution_energy_eV": {"r²SCAN": -1.0, "PBEsol": -1.47, "RPBE": -0.62}, "barrier_eV": {"r²SCAN": 1.88, "PBEsol": 1.74, "RPBE": 1.54}, "top_over_the_element_eV": {"r²SCAN": 0.88, "PBEsol": 0.27, "RPBE": 0.93}, "end_over_start_eV": {"r²SCAN": 1.48, "PBEsol": 1.42, "RPBE": 1.2}, "log10_of_the_hop's_rate_per_s": {"100 °C": {"r²SCAN": -12.4, "PBEsol": -10.6, "RPBE": -8.0, "spread": 4.4}, "400 °C": {"r²SCAN": -0.9, "PBEsol": 0.1, "RPBE": 1.6, "spread": 2.5}}, "in_r²SCAN": {"start's_distance_from_the_void_Å": 0.5, "at_the_start": {"neighbours": {"N": {"count": 7, "shortest_Å": 2.21, "mean_Å": 2.44}, "Ta": {"count": 12, "shortest_Å": 2.89, "mean_Å": 3.29}}, "charge_e": 1.85, "volume_Å³": 12.5, "moment_μB": 0.0}, "host_atoms_displaced_over_1_Å_at_the_start": {}, "rise_in_the_cell's_pressure_on_insertion_GPa": 0.73, "estimated_change_at_a_relaxed_volume_eV": {"solution_energy": -0.01, "barrier": -0.08}, "at_the_top": {"neighbours": {"N": {"count": 5, "shortest_Å": 2.08, "mean_Å": 2.39}, "Ta": {"count": 10, "shortest_Å": 2.73, "mean_Å": 3.24}}, "charge_e": 1.62, "volume_Å³": 14.1, "moment_μB": 0.0}, "moving_most_across_the_top": "the guest", "at_the_end": {"neighbours": {"N": {"count": 3, "shortest_Å": 2.11, "mean_Å": 2.18}, "Ta": {"count": 10, "shortest_Å": 2.73, "mean_Å": 3.14}}, "charge_e": 1.43, "volume_Å³": 13.9, "moment_μB": 0.0}, "jump_Å": 2.3, "neighbours_left_behind": 11, "other_atoms_that_moved_over_1_Å": [], "band": [[0.0, 0.0], [0.1, 0.32], [0.5, 0.99], [1.0, 1.54], [1.5, 1.84], [2.1, 1.62], [2.3, 1.49]], "other_bands'_tops_eV": ["2.23", "5.14 (unfinished)"], "moved_with_spin": false, "rise_in_the_cell's_pressure_from_start_to_top_GPa": 1.51}}, {"cell": 2, "doubts": ["Some of these results are doubtful; see the notes after them."], "solution_energy_eV": {"r²SCAN": -1.9, "PBEsol": -2.3, "RPBE": -1.45}, "barrier_eV": {"r²SCAN": 0.6, "PBEsol": 0.75, "RPBE": 0.56}, "top_over_the_element_eV": {"r²SCAN": -1.3, "PBEsol": -1.54, "RPBE": -0.89}, "end_over_start_eV": {"r²SCAN": 0.56, "PBEsol": 0.74, "RPBE": 0.48}, "log10_of_the_hop's_rate_per_s": {"100 °C": {"r²SCAN": 4.8, "PBEsol": 2.7, "RPBE": 5.3, "spread": 2.6}, "400 °C": {"r²SCAN": 8.7, "PBEsol": 7.5, "RPBE": 9.0, "spread": 1.5}}, "in_r²SCAN": {"start's_distance_from_the_void_Å": 0.7, "at_the_start": {"neighbours": {"N": {"count": 7, "shortest_Å": 2.13, "mean_Å": 2.4}, "Ta": {"count": 11, "shortest_Å": 3.06, "mean_Å": 3.27}}, "charge_e": 1.96, "volume_Å³": 12.2, "moment_μB": 0.0, "atoms_near": "N -2.09 0.20 -0.31; N 1.38 1.88 -0.09; N -1.28 -0.79 1.87; N 0.36 -2.30 -0.59; N 2.27 -0.49 -0.83; N -0.07 1.15 -2.24; N 1.42 0.40 2.11; Ta -2.21 1.24 1.71; Ta -0.61 -2.74 1.30; Ta -0.18 2.90 -1.17; Ta 1.93 1.16 -2.21; Ta 3.02 0.60 0.72; Ta 2.21 -2.27 0.59; Ta 0.69 2.35 2.10; Ta 1.47 -1.76 -2.29; N -0.85 3.00 0.90; Ta -3.04 -1.40 0.57; Ta 0.17 -0.60 3.51"}, "host_atoms_displaced_over_1_Å_at_the_start": {"Ta": 1}, "rise_in_the_cell's_pressure_on_insertion_GPa": 0.87, "estimated_change_at_a_relaxed_volume_eV": {"solution_energy": -0.02, "barrier": -0.03}, "at_the_top": {"neighbours": {"N": {"count": 4, "shortest_Å": 2.01, "mean_Å": 2.2}, "Ta": {"count": 10, "shortest_Å": 2.92, "mean_Å": 3.28}}, "charge_e": 1.95, "volume_Å³": 12.9, "moment_μB": 0.0}, "moving_most_across_the_top": "the guest", "at_the_end": {"neighbours": {"N": {"count": 5, "shortest_Å": 2.0, "mean_Å": 2.22}, "Ta": {"count": 11, "shortest_Å": 2.86, "mean_Å": 3.32}}, "charge_e": 2.04, "volume_Å³": 12.3, "moment_μB": 0.0}, "jump_Å": 1.93, "neighbours_left_behind": 8, "other_atoms_that_moved_over_1_Å": [], "band": [[0.0, 0.0], [0.2, 0.12], [0.6, 0.37], [1.1], [1.4, 0.6], [1.7, 0.58], [1.9, 0.6]], "band's_warnings": ["neb_end_point"], "other_bands'_tops_eV": ["3.74", "4.12 (unfinished)", "6.46 (unfinished)", "7.48 (unfinished)"], "moved_with_spin": false, "rise_in_the_cell's_pressure_from_start_to_top_GPa": 0.67}, "notes_on_the_results": {"doubts": ["The end lies under 0.05 eV below the top, on the band or in the single points, so the guest may fall straight back."]}}, {"cell": 3, "solution_energy_eV": {"r²SCAN": -1.41, "PBEsol": -1.96, "RPBE": -1.07}, "barrier_eV": {"r²SCAN": 2.74, "PBEsol": 2.77, "RPBE": 2.34}, "top_over_the_element_eV": {"r²SCAN": 1.33, "PBEsol": 0.81, "RPBE": 1.27}, "end_over_start_eV": {"r²SCAN": 2.69, "PBEsol": 2.84, "RPBE": 2.23}, "log10_of_the_hop's_rate_per_s": {"100 °C": {"r²SCAN": -24.2, "PBEsol": -24.5, "RPBE": -18.7, "spread": 5.8}, "400 °C": {"r²SCAN": -7.4, "PBEsol": -7.6, "RPBE": -4.4, "spread": 3.2}}, "in_r²SCAN": {"start's_distance_from_the_void_Å": 0.4, "at_the_start": {"neighbours": {"N": {"count": 5, "shortest_Å": 2.1, "mean_Å": 2.24}, "Ta": {"count": 11, "shortest_Å": 2.98, "mean_Å": 3.26}}, "charge_e": 1.98, "volume_Å³": 11.8, "moment_μB": 0.0, "atoms_near": "N 1.55 -0.88 -1.11; N -0.04 1.32 1.63; N -0.16 -1.84 1.22; N -2.17 0.52 -0.74; N 1.25 1.86 -0.97; N -1.41 -2.23 -1.32; Ta 1.90 -2.22 0.61; Ta -2.35 1.56 1.07; Ta -1.66 -0.48 -2.51; Ta 1.32 0.55 -2.75; Ta -0.74 -0.55 2.96; Ta 3.03 0.90 -0.23; N -2.50 -0.18 2.04; Ta 2.01 0.85 2.44; Ta 0.58 3.21 0.51; Ta 0.61 -2.48 -2.20; N -0.70 1.32 -3.05; N -1.56 3.17 0.02"}, "host_atoms_displaced_over_1_Å_at_the_start": {}, "rise_in_the_cell's_pressure_on_insertion_GPa": 0.8, "estimated_change_at_a_relaxed_volume_eV": {"solution_energy": -0.01, "barrier": -0.13}, "at_the_top": {"neighbours": {"N": {"count": 5, "shortest_Å": 2.07, "mean_Å": 2.22}, "Ta": {"count": 10, "shortest_Å": 2.8, "mean_Å": 3.22}}, "charge_e": 1.85, "volume_Å³": 12.2, "moment_μB": 0.0}, "moving_most_across_the_top": "the guest", "at_the_end": {"neighbours": {"N": {"count": 5, "shortest_Å": 2.04, "mean_Å": 2.27}, "Ta": {"count": 9, "shortest_Å": 2.77, "mean_Å": 3.09}}, "charge_e": null, "moment_μB": 0.0}, "jump_Å": 2.22, "neighbours_left_behind": 7, "other_atoms_that_moved_over_1_Å": ["Ta 1.1"], "band": [[0.0, 0.0], [0.3, 0.11], [0.4, 0.68], [0.5, 1.16], [0.8, 1.66], [1.4, 2.47], [1.9, 2.81], [2.2, 2.7]], "other_bands'_tops_eV": ["2.46 (to no well)", "4.52 (unfinished)", "4.79 (unfinished)", "6.85 (unfinished)"], "moved_with_spin": false, "rise_in_the_cell's_pressure_from_start_to_top_GPa": 2.05}}, {"cell": 3, "took_the_site_of_a_host_atom": "Ta", "solution_energy_eV": {"r²SCAN": -0.03, "PBEsol": -0.58, "RPBE": 0.1}, "barrier_eV": {"r²SCAN": 3.14, "PBEsol": 3.24, "RPBE": 2.74}, "top_over_the_element_eV": {"r²SCAN": 3.11, "PBEsol": 2.66, "RPBE": 2.84}, "end_over_start_eV": {"r²SCAN": 2.95, "PBEsol": 3.07, "RPBE": 2.61}, "log10_of_the_hop's_rate_per_s": {"100 °C": {"r²SCAN": -29.5, "PBEsol": -30.8, "RPBE": -24.1, "spread": 6.7}, "400 °C": {"r²SCAN": -10.3, "PBEsol": -11.1, "RPBE": -7.4, "spread": 3.7}}, "host_settled_in_another_run_by_eV": {"r²SCAN": 0.38}, "in_r²SCAN": {"start's_distance_from_the_void_Å": 2.0, "at_the_start": {"neighbours": {"N": {"count": 6, "shortest_Å": 2.12, "mean_Å": 2.38}, "Ta": {"count": 9, "shortest_Å": 2.71, "mean_Å": 3.22}}, "charge_e": 1.95, "volume_Å³": 12.3, "moment_μB": 0.0}, "host_atoms_displaced_over_1_Å_at_the_start": {"Ta": 1}, "rise_in_the_cell's_pressure_on_insertion_GPa": 1.43, "estimated_change_at_a_relaxed_volume_eV": {"solution_energy": -0.05, "barrier": -0.52}, "at_the_top": {"neighbours": {"N": {"count": 3, "shortest_Å": 2.17, "mean_Å": 2.18}, "Ta": {"count": 9, "shortest_Å": 2.78, "mean_Å": 3.2}}, "charge_e": 1.52, "volume_Å³": 15.0, "moment_μB": 0.0}, "moving_most_across_the_top": "Ta, 5.5 Å from the guest", "at_the_end": {"neighbours": {"N": {"count": 3, "shortest_Å": 2.17, "mean_Å": 2.2}, "Ta": {"count": 8, "shortest_Å": 2.76, "mean_Å": 3.1}}, "charge_e": 1.52, "volume_Å³": 15.0, "moment_μB": 0.0}, "jump_Å": 2.05, "neighbours_left_behind": 7, "other_atoms_that_moved_over_1_Å": ["Ta 1.5", "N 1.4", "Ta 1.3", "N 1.2", "N 1.1"], "band": [[0.0, 0.0], [1.1, 0.38], [0.8, 0.87], [0.8, 1.13], [1.5, 2.66], [1.9, 3.0], [2.0, 2.8]], "band's_warnings": ["neb_end_point"], "other_bands'_tops_eV": ["4.59", "3.90 (unfinished)", "4.58 (unfinished)"], "moved_with_spin": false, "rise_in_the_cell's_pressure_from_start_to_top_GPa": 4.06}}], "run_times": ["a search for paths on the learned potential PET-MAD-S 1.6 (113 atoms): 3,579 s on 16 vCPUs (AMD EPYC).", "r²SCAN relaxations and elastic bands in our DFT code, for a guest in a void, 12 runs (113 atoms): 820 to 6,658 s each on 16 vCPUs (AMD EPYC, AMD EPYC 9755, Intel Xeon, Intel Xeon 6975P-C).", "searches for saddles and their ends with a learned potential, and not DFT, 6 runs (113 atoms): 40 to 75 s each on one shared H100.", "a search for paths on the learned potential PET-MAD-S 1.6 (113 atoms): 1,735 s on 4 vCPUs (AMD EPYC).", "r²SCAN relaxations and elastic bands in our DFT code, for a guest in a void, 2 runs (113 atoms): 24 to 45 s each on one H100.", "searches for lower electronic states, and single points in r²SCAN, PBEsol and RPBE, in our DFT code, 6 runs (112 to 113 atoms): 44 to 134 s each on one H100.", "searches for lower electronic states, and single points in r²SCAN, PBEsol and RPBE, in our DFT code, 2 runs (113 atoms): 3,259 to 3,656 s each on 16 vCPUs (AMD EPYC).", "r²SCAN relaxation of an element's crystal in our DFT code (2 atoms): 12 s on 8 vCPUs (AMD EPYC).", "PBEsol relaxation of an element's crystal in our DFT code (2 atoms): 8 s on 8 vCPUs (AMD EPYC).", "RPBE relaxation of an element's crystal in our DFT code (2 atoms): 9 s on 8 vCPUs (AMD EPYC).", "searches for lower electronic states, and single points in r²SCAN, PBEsol and RPBE, in our DFT code (112 atoms): 43 s on one H200."]}